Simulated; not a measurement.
{"film": "amorphous Ga–Zn oxide (Ga:Zn = 5:1)", "defect": "an oxygen vacancy", "method": "Plane-wave PAW DFT in VASP 6.6.1, with the potentials In_d, Ga_d_GW, Zn, O and H, at 450 eV, in a periodic amorphous cell of about 72 metal atoms, made self-consistent at the one k-point (¼, ¼, ¼). Each run begins with a rough one in PBEsol, which in a charged cell gives a BRMIX warning, as it starts from neutral atoms. Every run is a single point at a structure that r²SCAN relaxed in our DFT code, in a cell that a learned potential had quenched. A defect's structure is a minimum from a search about one site. It needn't be the lowest there, nor its charge the stable one. The cell has one defect for about 100 O, and a uniform background cancels any charge. Its O are matched to the perfect film's by the least movement, which also names any vacant site, and a distance from the defect is from the nearest of that site and its H. The O K edge is the absorption of X-rays by one O's 1s electron, in the dipole approximation, as the mean of three polarisations. The cell is made self-consistent, without spin, with a whole 1s electron or half of one taken from that O and from the cell, in the meta-GGA r²SCAN or LAK. With that density held, the empty levels are found at four special k-points. A line's energy is its level, plus the cost in total energy of the whole hole in the same functional, plus one constant for each method, which puts crystalline ZnO's highest peak at 537.6 eV, the median of seven published spectra, which span 1.1 eV. Lines are Gaussians, 1 eV wide at half height, and there are no vibrations or excitations of a second electron. Everything is for 528 to 548 eV. The edge is where the cross-section first reaches 0.25 Mb, the mean energy is weighted by it, and a peak is a maximum that stands out by 3% of the highest. An initial-state shift is the depth of r²SCAN's 1s level with no hole, less the mean in the perfect cell. For that, the levels of the half of the atoms that lie furthest from the defect are aligned with the perfect cell's. The O is the hydroxyl's, or at a vacancy the one within 4 Å whose level the vacancy changes most, up or down. It's compared with the O at the same site of the perfect film. A film's spectrum would be the mean over all its O. In, Ga and Zn count as bonded to O within 2.65, 2.35 and 2.5 Å, and to H within 2.45, 2.2 and 2.25, and H to O within 1.3.", "film's_making": "The film is modelled by 8 cubic, periodic and stoichiometric cells of 174 atoms, with no surface and no hydrogen of their own. A learned potential cooled each from a melt, at 10 K/ps from 1,900 to 700 K, at no pressure. r²SCAN relaxed the cells to zero pressure, though a cube keeps a shear stress of about 1 GPa, and aged them: it put a vacancy (neutral, and +2) or a proton at each O, or a hydride beside each metal atom, relaxed, undid that and relaxed again, and kept any form that was over 0.04 eV lower with no O–O or metal–metal bond. A wider search can still find lower ones. A sputtered or ALD film isn't made so, and its structure may differ.", "known_errors": "At three sites in r²SCAN with a whole hole, a 3×3×3 mesh in place of the four k-points changed the cross-section by 1% on average, and moved the edge and peaks by at most 0.1 eV, though a faint peak can come or go. No larger cell was tried, and no second code has repeated a spectrum.", "lab_check": "Six measured peaks of crystalline β-Ga₂O₃, In₂O₃ and Mg(OH)₂ were compared with our nearest ones. On the scale that we had fixed beforehand, from the highest peaks of ZnO and MgO, r²SCAN's with a whole hole were 1.0 eV off on average, or 30% of the peaks' spacing, which misses our bar of 15%. That matched different peaks of MgO, so after seeing the spectra we set the scale here on ZnO alone. On it the miss is 0.5 eV (15%) with a whole hole in either functional, which is no fresh test. Half a hole does as well on the oxides, but gives no separate first peak in the hydroxide. The heights weren't checked, and we found no measured spectrum of a film like these or of a defect.", "series": "O K edges: oxygen vacancies in amorphous Ga–Zn oxide (Ga:Zn = 5:1)", "cell": {"name": "cell 4, site 165", "atoms_with_no_defect": "Ga60 Zn12 O102", "side_Å": 12.78, "film's_density_g/cm³": 5.2}, "charge": "0", "metals_about_the_vacant_site_in_the_perfect_film": "Ga3", "atoms_within_4_Å_of_the_defect_or_described_below,_by_their_numbers_in_this_cell,_xyz_in_Å": "the vacant site: 0.00 0.00 0.00; Ga 40: 0.14 -0.46 1.45; Ga 28: -1.26 1.04 0.09; Ga 43: 1.92 0.54 -0.80; O 159: 2.02 -0.24 1.07; O 94: 1.02 0.75 -2.42; O 162: 1.80 2.22 -0.07; O 89: -2.87 0.04 0.20; O 73: -1.39 2.06 -1.48; O 75: -0.88 -2.75 -0.43; O 95: 0.43 -2.19 2.00; O 110: -1.02 2.60 1.10; O 153: -0.51 0.29 3.19; O 82: 3.32 -0.59 -1.14; Ga 33: 0.64 -3.50 0.37; O 134: 1.53 -2.37 -2.28; Ga 0: -0.25 2.01 -3.04; Ga 32: -1.74 -2.51 -2.04; O 79: -2.50 -0.95 -2.61; Zn 66: 0.53 3.72 1.17; O 161: 2.46 -3.07 0.13; Zn 69: 3.21 1.04 2.08; Ga 5: -3.71 -0.23 -1.41; Ga 8: 3.39 -1.76 1.18", "O": "atom 159", "is": "the most changed O within 4 Å", "neighbours_(and_how_many_O_each_metal_has)": "Ga at 1.94 Å (3 O), Zn at 2.01 Å (4 O), Ga at 2.03 Å (4 O), Ga at 2.05 Å (5 O)", "from_the_defect_Å": 2.3, "in_the_perfect_film": "Ga at 1.82 Å (4 O), Zn at 1.91 Å (4 O), Ga at 1.92 Å (5 O)", "moved_from_there_Å": 0.63, "initial-state_shift_in_r²SCAN_eV": 0.29, "of_which_the_change_from_the_perfect_film_eV": 0.72, "absorption_in_the_perfect_film": {"cross-section_in_Mb_at_every_0.5_eV_from_528_eV": {"r²SCAN, whole hole": "0.00 0.00 0.00 0.00 0.00 0.00 0.01 0.04 0.10 0.20 0.36 0.56 0.71 0.89 1.04 1.01 0.89 0.80 0.85 0.81 0.67 0.64 0.75 0.86 0.80 0.63 0.58 0.64 0.62 0.50 0.43 0.38 0.35 0.34 0.38 0.43 0.44 0.42 0.37 0.34 0.34", "r²SCAN, half a hole": "0.00 0.00 0.00 0.00 0.00 0.00 0.02 0.06 0.13 0.22 0.36 0.47 0.53 0.69 0.91 0.99 0.90 0.93 1.05 0.92 0.76 0.77 0.89 0.96 0.88 0.77 0.83 0.89 0.80 0.68 0.58 0.50 0.43 0.44 0.49 0.52 0.55 0.49 0.42 0.40 0.42", "LAK, whole hole": "0.00 0.00 0.00 0.00 0.00 0.00 0.01 0.05 0.11 0.21 0.37 0.54 0.67 0.87 1.08 1.04 0.86 0.78 0.80 0.73 0.61 0.60 0.70 0.81 0.76 0.61 0.56 0.62 0.60 0.50 0.43 0.39 0.35 0.34 0.38 0.42 0.42 0.41 0.35 0.32 0.34"}, "peaks_in_eV_(and_Mb)": {"r²SCAN, whole hole": "535.1 (1.05), 537.1 (0.86), 539.6 (0.87), 541.6 (0.65), 545.9 (0.44)", "r²SCAN, half a hole": "535.4 (0.99), 537.0 (1.05), 539.5 (0.96), 541.4 (0.89), 545.9 (0.55)", "LAK, whole hole": "535.1 (1.09), 539.6 (0.81), 541.7 (0.63), 545.9 (0.42)"}, "edge_eV": {"r²SCAN, whole hole": 532.68, "r²SCAN, half a hole": 532.62, "LAK, whole hole": 532.63}, "mean_energy_eV": {"r²SCAN, whole hole": 539.16, "r²SCAN, half a hole": 539.59, "LAK, whole hole": 539.13}}, "absorption_with_the_defect": {"cross-section_in_Mb_at_every_0.5_eV_from_528_eV": {"r²SCAN, whole hole": "0.00 0.00 0.00 0.00 0.00 0.00 0.00 0.02 0.13 0.42 0.61 0.67 0.89 1.16 1.30 1.11 0.76 0.61 0.67 0.71 0.61 0.53 0.56 0.62 0.63 0.56 0.52 0.60 0.67 0.64 0.55 0.46 0.41 0.38 0.39 0.41 0.39 0.37 0.38 0.38 0.39", "r²SCAN, half a hole": "0.00 0.00 0.00 0.00 0.00 0.00 0.01 0.06 0.22 0.45 0.56 0.63 0.75 1.01 1.32 1.28 0.97 0.86 0.91 0.84 0.70 0.64 0.69 0.76 0.72 0.63 0.66 0.76 0.83 0.80 0.70 0.58 0.48 0.47 0.49 0.48 0.45 0.45 0.45 0.45 0.47", "LAK, whole hole": "0.00 0.00 0.00 0.00 0.00 0.00 0.00 0.03 0.19 0.47 0.58 0.65 0.87 1.14 1.29 1.04 0.69 0.59 0.68 0.67 0.55 0.49 0.52 0.58 0.59 0.54 0.52 0.60 0.65 0.62 0.53 0.45 0.40 0.36 0.38 0.40 0.38 0.36 0.37 0.37 0.38"}, "peaks_in_eV_(and_Mb)": {"r²SCAN, whole hole": "535.0 (1.30), 537.4 (0.72), 539.8 (0.64), 542.0 (0.67), 545.5 (0.41)", "r²SCAN, half a hole": "535.2 (1.36), 537.0 (0.91), 539.6 (0.76), 542.1 (0.83)", "LAK, whole hole": "534.9 (1.29), 537.2 (0.69), 539.8 (0.60), 542.0 (0.65), 545.5 (0.40)"}, "edge_eV": {"r²SCAN, whole hole": 532.23, "r²SCAN, half a hole": 532.08, "LAK, whole hole": 532.11}, "mean_energy_eV": {"r²SCAN, whole hole": 538.93, "r²SCAN, half a hole": 539.19, "LAK, whole hole": 538.9}}, "change_from_the_perfect_film_eV": {"edge": {"r²SCAN, whole hole": -0.45, "r²SCAN, half a hole": -0.54, "LAK, whole hole": -0.53}, "mean energy": {"r²SCAN, whole hole": -0.23, "r²SCAN, half a hole": -0.4, "LAK, whole hole": -0.23}}, "run_times": ["r²SCAN ground state, with core levels and field gradients, in VASP, 2 runs (173 to 174 atoms): 527 to 579 s each on 16 vCPUs (AMD EPYC, Intel Xeon).", "r²SCAN single point with a core hole, and its absorption at that density, in VASP, 2 runs (173 to 174 atoms): 1,697 to 2,322 s each on 16 vCPUs (AMD EPYC, Intel Xeon).", "r²SCAN single point with half a core hole, and its absorption at that density, in VASP, 2 runs (173 to 174 atoms): 1,879 to 2,543 s each on 16 vCPUs (Intel Xeon).", "LAK single point with a core hole, and its absorption at that density, in VASP, 2 runs (173 to 174 atoms): 2,458 to 3,438 s each on 16 vCPUs (AMD EPYC).", "LAK ground state, with core levels and field gradients, in VASP, 2 runs (173 to 174 atoms): 780 to 899 s each on 16 vCPUs (AMD EPYC, Intel Xeon)."]}